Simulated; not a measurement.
{"step": "Me-amd* + O* → CH3NC(CH3)NCH2* + OH*", "abbreviations": {"Me-amd": "N,N'-dimethylacetamidinate, C4H9N2"}, "face": "Ru(10-15)", "about": "Part of a network of reactions for the thermal atomic layer deposition of Ru on itself. The slab was cut from the crystal at rev-vdW-DF2's lattice (a = 2.711, c = 4.276 Å), and is 7.2 Å thick, with its lowest 50% of atoms held. It has narrow (0001) terraces, between steps of both close-packed sorts. In rev-vdW-DF2's tests of this slab with Cl, CO and an adatom, a finer k-mesh than the energies' moved an energy of adsorption by up to 0.01 eV (0.6%), a wider cell (where the site was the same) by 0.01 eV (0.6%), and more held layers by 0.13 eV (7.0%), where the percentages are of those energies' mean size.", "method": "Plane-wave PAW DFT in our DFT code. rev-vdW-DF2 made the structures and vibrations, from starts that learned potentials proposed, and r²SCAN+rVV10, optB88-vdW and RPBE are single points on those structures. optB88-vdW is close kin to rev-vdW-DF2, so their agreement shows little, and RPBE has no dispersion, so it binds large fragments too weakly. A star marks what is adsorbed. Each fragment is alone in its cell on a clean face, where a film that grows is crowded and rough. Energies are electronic, with no zero-point energy unless they say so. The slab is Ru80, with its lowest 40 atoms held, in a cell of 1.35 nm² by 25 Å, with a dipole correction. Its k-mesh is 2×2 shifted for structures and 3×3 for energies, which are extrapolated from a Gaussian smearing of 0.2 eV. Each energy had a search for lower electronic states. rev-vdW-DF2's also tested for a magnet, and the other methods have spin only where it found one. Wavenumbers are with the slab held still, so by the reduced mass the stretch of a bond to one of its atoms is too low, by up to about half where that atom is much the lighter. Reactants and products are each at their lowest found, and apart, from runs that aren't among those timed here. Atoms count as bonded within 1.22 times the sum of their covalent radii plus 0.1 Å, and hollows of different stacking aren't told apart.", "search": "The learned potential PET-MAD began 18 scans and 40 guesses with the bonds half made, and refined the lowest, which it also tried at 24 other places. Another learned potential climbed from 32 copies of the lowest tops. DFT tried 4 of the lowest paths, and a lower one may exist. Moves between sites and conformers are taken to be faster than the step. One calculator jumped between all these structures, which is the likely cause of any warning on its trajectory's energy.", "known_errors": ["Against 15 barriers of small molecules on Ru, Rh, Ir and NiAl, derived from measurements (three are those of functionals that match molecular beams, one of them RPBE), the mean absolute error was 0.41 eV (46% of the mean size) in rev-vdW-DF2, 0.50 (55%) in r²SCAN+rVV10, 0.35 (39%) in optB88-vdW and 0.16 (18%) in RPBE. On average rev-vdW-DF2 put the 7 from the gas 0.56 eV (77%) too low, the 5 splittings on the surface 0.29 eV (31%) too low and the 3 recombinations 0.28 eV (22%) too high. In rev-vdW-DF2, 29 differences between them of over 0.2 eV (0.87 on average) were 58% off, and 86% had the right sign. So rev-vdW-DF2 missed our pass mark (0.2 eV and 25%, with differences under 50% off and 85% right in sign). RPBE met it. Trends between faces are barely tested. No measured case had a halogen, a precursor or a large ligand, or was on Mo or a silicide.", "A random 162 steps were searched again on PET-MAD alone, about three times as hard and from another seed. In rev-vdW-DF2 its top was over 0.1 eV lower (about 14% of a typical barrier) in 24, and that much higher in 11. Only 10 of the lower ones were converged saddles that lead to the products, and those were at most 0.5 eV lower.", "As a test of the program alone, VASP made r²SCAN+rVV10 single points on the same structures for 1099 steps of smaller fragments without spin. Its barriers differed from our DFT code's by a mean 0.004 eV (0.6% of their mean size), and by at most 0.03."], "outcome": "The top is a saddle that was converged on DFT's forces, with a negative curvature along its mode. DFT relaxations from its two sides gave the structures before and after it. Those could stop at 0.05 eV/Å, so either may be a shelf and no true minimum.", "top_above_the_reactants_eV": {"rev-vdW-DF2": 1.62, "r²SCAN+rVV10": 1.64, "optB88-vdW": 1.71, "RPBE": 1.95, "range": "0.33 eV, 19% of their mean size (0.09 eV without RPBE)"}, "reaction_energy_eV": {"rev-vdW-DF2": 0.23, "r²SCAN+rVV10": 0.24, "optB88-vdW": 0.27, "RPBE": 0.25, "range": "0.04 eV, 16% of their mean size (0.04 eV without RPBE)", "signs": "agree"}, "rates": {"about": "By transition-state theory, at kT/h over the highest in free energy of the top and the two sides, with no tunnelling, diffusion or count of equivalent paths. Where two fragments meet, a constant is per site, and is to be multiplied by both coverages. The adsorbate's atoms vibrate harmonically on a rigid slab, with imaginary modes and those under 50 cm⁻¹ raised to that, which understates the entropy of what is loosely bound.", "°C": [200, 300, 400], "forward": {"rev-vdW-DF2_zero_point_change_to_the_top_eV": -0.17, "rev-vdW-DF2_prefactor_over_the_top_at_300_°C_per_s": "1.2e+12", "log10_rate_constant_per_s": {"rev-vdW-DF2": [-3.4, -0.7, 1.3], "r²SCAN+rVV10": [-3.6, -0.9, 1.1], "optB88-vdW": [-4.4, -1.5, 0.5], "RPBE": [-6.9, -3.6, -1.2], "range": [3.5, 2.9, 2.5], "range_without_RPBE": [1.0, 0.8, 0.8]}}, "backward": {"rev-vdW-DF2_zero_point_change_to_the_top_eV": -0.12, "rev-vdW-DF2_prefactor_over_the_top_at_300_°C_per_s": "1.0e+12", "log10_rate_constant_per_s": {"rev-vdW-DF2": [-1.4, 0.9, 2.5], "r²SCAN+rVV10": [-1.5, 0.8, 2.5], "optB88-vdW": [-2.0, 0.4, 2.1], "RPBE": [-4.8, -1.9, 0.2], "range": [3.4, 2.8, 2.3], "range_without_RPBE": [0.6, 0.5, 0.4]}}}, "in_rev-vdW-DF2": {"apart": {"Me-amd*": "N to 1 Ru (×2)", "O*": "O to 2 Ru", "CH3NC(CH3)NCH2*": "C to 1 Ru; N to 1 Ru (×2)", "OH*": "O to 2 Ru"}, "along_the_path": {"before": {"eV_against_the_top_on_the_structures_mesh": -1.13, "parting_C12–H15_Å": 1.1, "forming_H15–O16_Å": 2.49, "bonded": "N to 1 Ru (×2); O to 3 Ru"}, "top": {"eV_against_the_top_on_the_structures_mesh": 0.0, "parting_C12–H15_Å": 1.51, "forming_H15–O16_Å": 1.15, "bonded": "N to 1 Ru (×2); C to 1 Ru; O to 3 Ru"}, "after": {"eV_against_the_top_on_the_structures_mesh": -0.22, "parting_C12–H15_Å": 2.31, "forming_H15–O16_Å": 0.97, "bonded": "N to 1 Ru (×2); C to 1 Ru; O to 3 Ru"}}, "at_the_top": {"bonds_to_the_slab_Å": {"N5–Ru(s)": [2.06], "N11–Ru(s)": [1.97], "C12–Ru(s)": [2.46], "O16–Ru(s)": [2.04, 2.1, 2.1]}, "own_bonds_Å": {"C1–N5": 1.47, "N5–C6": 1.34, "C6–C7": 1.5, "C6–N11": 1.34, "N11–C12": 1.43, "H15–O16": 1.15}, "bader_charge_e": -1.12, "bader_charges_e": {"C1": 0.32, "N5": -1.06, "C6": 1.01, "C7": 0.02, "N11": -1.11, "C12": 0.06, "O16": -1.01}, "work_function_eV": {"clean": 4.87, "with_it": 4.05}, "d_band_centre_of_the_bonded_atoms_when_clean_eV": -1.43, "largest_move_of_a_slab_atom_Å": 0.18, "wavenumbers_cm-1": "1040i 41 92 100 107 167 198 218 276 301 318 339 365 378 400 505 515 547 636 649 812 922 979 1001 1030 1065 1081 1098 1116 1158 1257 1343 1360 1387 1396 1400 1412 1423 1443 1450 2834 2883 2935 2941 2947 2973 3017 3056", "structure_Å": "C1 0.00 0.00 2.45; H2 -1.10 -0.05 2.47; H3 0.40 -0.07 3.48; H4 0.35 -0.88 1.89; N5 0.47 1.21 1.76; C6 0.12 2.39 2.28; C7 -0.75 2.49 3.50; H8 -1.81 2.35 3.21; H9 -0.66 3.47 3.98; H10 -0.50 1.72 4.24; N11 0.55 3.51 1.67; C12 0.13 4.87 1.87; H13 0.97 5.52 2.19; H14 -0.71 5.01 2.58; H15 -0.93 4.94 0.79; O16 -1.71 4.58 0.03; Ru(s) 1.36 0.88 -0.07; Ru(s) 1.27 3.52 -0.17; Ru(s) 0.84 6.19 -0.07; Ru(s) -1.45 6.01 -1.48; Ru(s) -1.14 3.24 -1.48; Ru(s) -3.62 4.38 -0.67"}}, "run_times": ["a search for a fragment's poses with the learned potential PET-MAD (95 atoms): 1,066 s on 16 vCPUs (Intel Xeon).", "a search for a step's saddles with the learned potential PET-MAD (96 atoms): 2,777 s on 16 vCPUs (Intel Xeon).", "rev-vdW-DF2 search for a saddle and its ends in our DFT code, with the learned potential PET-MAD choosing the steps, 2 runs (96 atoms): 702 to 3,258 s each on 16 vCPUs (AMD EPYC, Intel Xeon).", "rev-vdW-DF2 relaxation of a slab in our DFT code (80 atoms): 45 s on 16 vCPUs (AMD EPYC).", "rev-vdW-DF2 single point on a slab in our DFT code, with a search for lower electronic states, 3 runs (80 to 96 atoms): 31 to 418 s each on 16 vCPUs (AMD EPYC).", "r²SCAN+rVV10 single point on a slab in our DFT code, with a search for lower electronic states, 2 runs (80 to 96 atoms): 170 to 791 s each on 16 vCPUs (AMD EPYC, Intel Xeon).", "optB88-vdW single point on a slab in our DFT code, with a search for lower electronic states, 2 runs (80 to 96 atoms): 45 to 59 s each on 16 vCPUs (AMD EPYC).", "RPBE single point on a slab in our DFT code, with a search for lower electronic states, 2 runs (80 to 96 atoms): 39 to 104 s each on 16 vCPUs (AMD EPYC, Intel Xeon).", "searches for saddles and their ends with a learned potential, and not DFT (96 atoms): 21 s on one shared H100.", "rev-vdW-DF2 force constants of an adsorbate by finite differences in our DFT code, 3 runs (96 atoms): 805 to 2,208 s each on 16 vCPUs (AMD EPYC, Intel Xeon)."]}